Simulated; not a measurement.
{"formula": "Ag2PbNpCl8", "space_group": "P-1", "property": "electric field gradients and quadrupole couplings", "method": {"name": "r²SCAN+U (U = 1 eV on Np)", "program": "dft", "known_error": "In our tests on 74 crystals, none a known magnet or with a U, 83 quadrupole couplings lay typically 10% from the measured ones, but small ones can be far off, and in four salts with nearly degenerate d orbitals Fe's Mössbauer splittings were mostly 1.6 to 3 times too large."}, "notes": ["The gradients are for atoms at rest. Vzz is the tensor's principal value of largest size. A coupling is the size of eQVzz/h, for the isotope's tabulated quadrupole moment Q (Stone, IAEA, INDC(NDS)-0833, 2021). A site's number counts its element's sites in the structure's order.", "Spin–orbit coupling is left out, which can move the gradients at and beside Pb and Np. In our tests it moved some heavy elements' by next to nothing, and Bi's in Bi₂Se₃ by over half.", "We haven't compared a gradient at Pb with measurement, so the known error doesn't cover it.", "The gradients are those of the magnetic state, whose order, uneven filling of the orbitals or slight distortion can give a site a gradient or an asymmetry that the structure's symmetry forbids. Where it makes a site's atoms differ, the largest is given. An NQR line leaves out the hyperfine field of that order, which would split it.", "The remaining notes are on the crystal's structure and ground state.", "The ground state's moments on neptunium are the spins alone, without the orbital moments that spin–orbit coupling brings. The real moments on neptunium, and their order, may be quite different, or they may vanish.", "r²SCAN+U can choose the wrong magnetic order, or give one to a crystal that really has none."], "caution": "Some of these results are doubtful; see the notes after them.", "values": {"sites": {"Ag": {"Vzz_1e21_V_per_m2": -7.63, "asymmetry": 0.71}, "Pb": {"Vzz_1e21_V_per_m2": -21.9, "asymmetry": 0.72}, "Np": {"Vzz_1e21_V_per_m2": null}, "Cl1": {"Vzz_1e21_V_per_m2": -4.93, "asymmetry": 0.26, "Vzz_axis": "at 76° to its shortest bond (to Np)", "isotope": "35Cl", "quadrupole_coupling_size_MHz": 9.74, "highest_NQR_line_MHz": 4.92}, "Cl2": {"Vzz_1e21_V_per_m2": -5.86, "asymmetry": 0.63, "Vzz_axis": "at 87° to its shortest bond (to Np)", "isotope": "35Cl", "quadrupole_coupling_size_MHz": 11.6, "highest_NQR_line_MHz": 6.16}, "Cl3": {"Vzz_1e21_V_per_m2": -6.78, "asymmetry": 0.83, "Vzz_axis": "at 89° to its shortest bond (to Ag)", "isotope": "35Cl", "quadrupole_coupling_size_MHz": 13.4, "highest_NQR_line_MHz": 7.43}, "Cl4": {"Vzz_1e21_V_per_m2": -6.15, "asymmetry": 0.51, "Vzz_axis": "at 83° to its shortest bond (to Ag)", "isotope": "35Cl", "quadrupole_coupling_size_MHz": 12.2, "highest_NQR_line_MHz": 6.33}}}, "structure": {"cell": {"a": 6.582, "b": 6.631, "c": 8.55, "alpha": 106.83, "beta": 89.4, "gamma": 100.58}, "sites": [["Ag", "2i", 0.4995, 0.6807, 0.1995], ["Pb", "1a", 0, 0, 0], ["Np", "1b", 0, 0, 0.5], ["Cl", "2i", 0.0921, 0.742, 0.2154], ["Cl", "2i", 0.1309, 0.7813, 0.6754], ["Cl", "2i", 0.3656, 0.2337, 0.5127], ["Cl", "2i", 0.4026, 0.256, 0.0703]], "relaxed_in": "r²SCAN+U (U = 1 eV on Np)", "starting_structure": "a calculated one from the Alexandria database"}, "ground_state": {"method": "r²SCAN+U", "program": "dft", "energy_above_hull_meV_per_atom": 37, "magnetic_order": "ferromagnetic", "kind_of_order_is_decided_in_this_method": false}, "notes_on_the_results": {"notes": ["In 10²¹ V/m², Vzz comes out as +16.6 (asymmetry 0.58) at Np. That isn't given as a value, since the f shell may be partly filled, and this calculation can't be relied on for which of its orbitals are filled.", "By Löwdin's projections, Cl2's p orbital along the axis of Vzz holds 1.86 electrons, and the two across it 1.75 each on average; Cl3's p orbital along the axis of Vzz holds 1.87 electrons, and the two across it 1.75 each on average; Cl4's p orbital along the axis of Vzz holds 1.92 electrons, and the two across it 1.82 each on average. These counts move charge from anions to cations, so they compare only between sites with like neighbours, and to about 0.03 electron. In our tests an imbalance of under 0.2 electron followed the gradient poorly.", "Where the asymmetry is near 1, Vzz's sign and axis say little.", "The remaining notes are on the crystal's structure and ground state.", "The magnetic order is undecided, since the lowest states are too close to rank with confidence.", "The gap depends on the order: in r²SCAN+U and on the same k-points, another state, with opposed spins and no net moment, has a gap that is 0.06 eV wider.", "The electrons with a U may settle in several states, and this is the lowest that a search found in this cell."]}, "run_times": {"this_property": ["r²SCAN+U single point with electric field gradients (12 atoms, 120 k-points, spin-polarised): 51 s on 16 vCPUs (Intel Xeon).", "r²SCAN+U single point (12 atoms, 120 k-points, spin-polarised): 81 s on 16 vCPUs (Intel Xeon).", "Together these used 35 vCPU-minutes."]}}